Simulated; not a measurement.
{"series": "Loss of an alkene from NHtBu in MH3(NHtBu), in the gas", "what_changes": "the central atom, M", "about": "These values are gathered from the members' own records, and the series may have further members that aren't given here. A pair of members is compared in the methods that have both. The methods disagree on it if two put it in opposite orders, each by more than any stated margin, and it's otherwise too close to tell if one is within that margin. Signs are counted likewise. A percentage is null where the mean size is within the margin. Agreement between methods doesn't show that they're right.", "quantities": [{"quantity": "the reaction's enthalpy at 298 K, in kJ/mol", "methods_and_checks": ["Single points, in Gaussian bases, on PBE0-D3(BJ) structures, with shared vibrational and spin–orbit terms. CCSD(T) is in a triple-zeta basis, with MP2's correction to quadruple zeta. A member may never have been made. The check that follows covers only the members that are marked as within it. On 16 measured enthalpies of reductive elimination (of H2, CH4, SiH4 or a halogen, mostly from groups 13 and 14), ωB97M-V is off by a mean of 11 kJ/mol (3.7%), and passes the marks that were set beforehand."], "members": [{"member": "SiH3(NHtBu)", "ωB97M-V": 63.1, "PBE0-D3(BJ)": 69.2, "r²SCAN-D4": 62.1, "ωB97M(2)": 65.4, "CCSD(T)": 62.0}, {"member": "GeH3(NHtBu)", "ωB97M-V": 62.8, "PBE0-D3(BJ)": 68.0, "r²SCAN-D4": 61.3, "ωB97M(2)": 65.7, "CCSD(T)": 63.2}, {"member": "SnH3(NHtBu)", "ωB97M-V": 62.5, "PBE0-D3(BJ)": 67.7, "r²SCAN-D4": 60.8, "ωB97M(2)": 65.7, "CCSD(T)": 63.5}], "agreement": {"margin": 4.0, "all methods": {"on_each_member's_sign": {"agree": 3, "disagree": 0}, "on_each_pair's_order": {"agree": 0, "disagree": 0, "too_close_to_tell": 3}}, "PBE0-D3(BJ) against ωB97M-V": {"on_each_member's_sign": {"agree": 3, "disagree": 0}, "on_each_pair's_order": {"agree": 0, "disagree": 0, "too_close_to_tell": 3}, "mean_difference": 5.5, "mean_absolute_difference_as_percent_of_the_mean_size": 8.8, "mean_absolute_difference_in_changes_between_members_as_percent_of_their_mean_size": null}, "r²SCAN-D4 against ωB97M-V": {"on_each_member's_sign": {"agree": 3, "disagree": 0}, "on_each_pair's_order": {"agree": 0, "disagree": 0, "too_close_to_tell": 3}, "mean_difference": -1.4, "mean_absolute_difference_as_percent_of_the_mean_size": 2.2, "mean_absolute_difference_in_changes_between_members_as_percent_of_their_mean_size": null}, "ωB97M(2) against ωB97M-V": {"on_each_member's_sign": {"agree": 3, "disagree": 0}, "on_each_pair's_order": {"agree": 0, "disagree": 0, "too_close_to_tell": 3}, "mean_difference": 2.8, "mean_absolute_difference_as_percent_of_the_mean_size": 4.5, "mean_absolute_difference_in_changes_between_members_as_percent_of_their_mean_size": null}, "CCSD(T) against ωB97M-V": {"on_each_member's_sign": {"agree": 3, "disagree": 0}, "on_each_pair's_order": {"agree": 0, "disagree": 0, "too_close_to_tell": 3}, "mean_difference": 0.1, "mean_absolute_difference_as_percent_of_the_mean_size": 1.3, "mean_absolute_difference_in_changes_between_members_as_percent_of_their_mean_size": null}}}, {"quantity": "the saddle point's enthalpy over the separate reactants at 298 K, in kJ/mol", "methods_and_checks": ["Single points, in Gaussian bases, on PBE0-D3(BJ) structures, with shared vibrational and spin–orbit terms. CCSD(T) is in a triple-zeta basis, with MP2's correction to quadruple zeta. A member may never have been made. The check that follows covers only the members that are marked as within it. A check on 9 measured activation energies (of β-hydride elimination from alkyls of B, Al and Ga, and of the decay of SiH4, Si2H6 and GeH4) missed its marks, as only 5 gave a saddle in PBE0. With ωB97M-V added for such saddles, 9 of the same cases give one, and ωB97M-V is off by a mean of 10 kJ/mol (6.3%), and most on Si2H6, whose saddle lies under its products. Its changes between like molecules are 83% off, and too few are clear for a verdict."], "members": [{"member": "SiH3(NHtBu)", "ωB97M-V": 295.9, "PBE0-D3(BJ)": 281.9, "r²SCAN-D4": 263.9, "ωB97M(2)": 299.3, "CCSD(T)": 298.6}, {"member": "GeH3(NHtBu)", "ωB97M-V": 281.6, "PBE0-D3(BJ)": 271.0, "r²SCAN-D4": 264.3, "ωB97M(2)": 284.5, "CCSD(T)": 283.2}, {"member": "SnH3(NHtBu)", "ωB97M-V": 273.6, "PBE0-D3(BJ)": 258.9, "r²SCAN-D4": 251.5, "ωB97M(2)": 275.6, "CCSD(T)": 272.9}], "agreement": {"margin": 4.0, "all methods": {"on_each_member's_sign": {"agree": 3, "disagree": 0}, "on_each_pair's_order": {"agree": 2, "disagree": 0, "too_close_to_tell": 1}}, "PBE0-D3(BJ) against ωB97M-V": {"on_each_member's_sign": {"agree": 3, "disagree": 0}, "on_each_pair's_order": {"agree": 3, "disagree": 0}, "mean_difference": -13.1, "mean_absolute_difference_as_percent_of_the_mean_size": 4.6, "mean_absolute_difference_in_changes_between_members_as_percent_of_their_mean_size": 18.4}, "r²SCAN-D4 against ωB97M-V": {"on_each_member's_sign": {"agree": 3, "disagree": 0}, "on_each_pair's_order": {"agree": 2, "disagree": 0, "too_close_to_tell": 1}, "mean_difference": -23.8, "mean_absolute_difference_as_percent_of_the_mean_size": 8.4, "mean_absolute_difference_in_changes_between_members_as_percent_of_their_mean_size": 65.9}, "ωB97M(2) against ωB97M-V": {"on_each_member's_sign": {"agree": 3, "disagree": 0}, "on_each_pair's_order": {"agree": 3, "disagree": 0}, "mean_difference": 2.77, "mean_absolute_difference_as_percent_of_the_mean_size": 1.0, "mean_absolute_difference_in_changes_between_members_as_percent_of_their_mean_size": 6.3}, "CCSD(T) against ωB97M-V": {"on_each_member's_sign": {"agree": 3, "disagree": 0}, "on_each_pair's_order": {"agree": 3, "disagree": 0}, "mean_difference": 1.2, "mean_absolute_difference_as_percent_of_the_mean_size": 0.6, "mean_absolute_difference_in_changes_between_members_as_percent_of_their_mean_size": 15.2}}}]}